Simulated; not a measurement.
{"formula": "BaNiIn6", "space_group": "P4/mmm", "property": "electric field gradients and quadrupole couplings", "method": {"name": "r²SCAN", "program": "our DFT code", "known_error": "In our tests on 74 crystals, 83 quadrupole couplings of various elements lay typically 10% from the measured ones, and within 25% four times in five, though small ones can be far off."}, "notes": ["The gradients are for atoms at rest. Vzz is the tensor's principal value of largest size. A coupling is the size of eQVzz/h, for the isotope's tabulated quadrupole moment Q (Stone, IAEA, INDC(NDS)-0833, 2021). A site's number counts its element's sites in the structure's order.", "Spin–orbit coupling is left out, which can move the gradients at and beside In. In our tests it moved some heavy elements' by next to nothing, and Bi's in Bi₂Se₃ by over half.", "The gradient at Ni is less sure than the known error says. In our repeats of gradients over 0.3 × 10²¹ V/m² that passed our other checks, our DFT code's and VASP's sizes differed by over a quarter at 17 of 48 sites of Ni and 12 of 44 of Ir, against 4% of all others."], "caution": "Some of these results are doubtful; see the notes after them.", "structure": {"cell": {"a": 4.716, "c": 9.228}, "sites": [["Ba", "1a", 0, 0, 0], ["Ni", "1b", 0, 0, 0.5], ["In", "2h", 0.5, 0.5, 0.1523], ["In", "4i", 0, 0.5, 0.3432]], "relaxed_in": "r²SCAN", "starting_structure": "a calculated one from the Alexandria database"}, "values": {"sites": {"Ba": {"Vzz_1e21_V_per_m2": 4.89, "asymmetry": 0.0, "isotope": "137Ba", "quadrupole_coupling_size_MHz": 27.9, "highest_NQR_line_MHz": 13.9}, "Ni": {"Vzz_1e21_V_per_m2": -1.74, "asymmetry": 0.0, "isotope": "61Ni", "quadrupole_coupling_size_MHz": 6.81, "highest_NQR_line_MHz": 3.41}, "In1": {"Vzz_1e21_V_per_m2": -0.94, "asymmetry": 0.0, "Vzz_axis": "along c (towards a neighbouring In)", "isotope": "115In", "quadrupole_coupling_size_MHz": 17.5, "highest_NQR_line_MHz": 2.92}, "In2": {"Vzz_1e21_V_per_m2": 9.87, "asymmetry": 0.27, "Vzz_axis": "at right angles to c", "isotope": "115In", "quadrupole_coupling_size_MHz": 184, "highest_NQR_line_MHz": 30.5}}}, "ground_state": {"method": "r²SCAN", "program": "our DFT code", "energy_above_hull_meV_per_atom": 48, "magnetic_order": "none"}, "notes_on_the_results": {"notes": ["At In1, a coarser mesh of k-points changes the gradient by 12%.", "By Löwdin's projections, In1's p orbital along the axis of Vzz holds 0.73 electrons, and the two across it 0.73 each on average; In2's p orbital along the axis of Vzz holds 0.57 electrons, and the two across it 0.72 each on average. These counts move charge from anions to cations, so they compare only between sites with like neighbours, and to about 0.03 electron. In our tests an imbalance of under 0.2 electron followed the gradient poorly.", "At Ba and Ni, a coarser mesh of k-points may change the gradient by up to a quarter, or by 0.04 × 10²¹ V/m² where it is small."]}, "run_times": {"this_property": ["Our DFT code, r²SCAN single point with electric field gradients (8 atoms, 1,960 k-points): 17 s on 16 vCPUs (AMD EPYC).", "Our DFT code, r²SCAN single point with electric field gradients (8 atoms, 968 k-points): 26 s on 4 vCPUs (AMD EPYC).", "Our DFT code, r²SCAN single point (8 atoms, 432 k-points): 30 s on 4 vCPUs (AMD EPYC).", "Together these used 8.3 vCPU-minutes."]}}